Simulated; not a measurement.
{"formula": "Sc6RhGa5", "space_group": "Cmmm", "property": "orbital make-up of the electronic states", "method": {"name": "r²SCAN, with Löwdin's projections of the states", "program": "our DFT code", "known_error": "In our tests on 61 crystals, our DFT code and VASP agreed within 0.05 eV on a centre and 1 point on a share nine times in ten, but another choice of orbitals often changes a share by 10 to 60% of itself, and typically moves a centre by 0.1 eV, or by 0.3 for an early metal's d and 0.7 for a metal's p."}, "notes": ["Our DFT code projects the states on free atoms' orbitals, made orthogonal by Löwdin's method, and our own script averages over energy, so counts and shares are approximate.", "A shell's centre is the mean energy of the middle 80% of its filled states, over all its element's atoms, and its marks are the means around their 10% and 90% points. Its count includes its share of the bonds, so a formally empty shell has one too.", "Energies are from the Fermi level, and states are counted down to −12 eV, or −17 for Sc 3d, Ga 4s and Ga 4p. A shell may have gaps between its marks, so its centre is a mean and needn't be a level. Weight in a distant band can pull a mark far out, and the centre too.", "Densities of states are of both spins, and are converged to about 5%, except beside narrow peaks and in dips. Those at the Fermi level are averaged over about 0.1 eV, so beside a steep edge they take in its tail.", "The rest of the states lies in shells that aren't named, such as most elements' outer s, or in no orbital, as between the atoms. Most metals' empty p shells aren't projected on, so their neighbours' counts and shares take in part of that weight.", "The d shell of Sc is wide enough to take in part of the neighbours' states, so its weight in the filled states and at the Fermi level can be too high."], "structure": {"cell": {"a": 4.709, "b": 14.117, "c": 6.609}, "sites": [["Sc", "4k", 0, 0, 0.2492], ["Sc", "8n", 0, 0.3358, 0.2452], ["Rh", "2b", 0.5, 0, 0], ["Ga", "2c", 0.5, 0, 0.5], ["Ga", "4i", 0, 0.1636, 0], ["Ga", "4j", 0, 0.17, 0.5]], "relaxed_in": "r²SCAN", "starting_structure": "a calculated one from the Alexandria database"}, "values": {"filled_shells": {"Sc 3d": {"electrons_per_atom": 1.9, "centre_eV": -2.21, "lower_mark_eV": -5.7, "upper_mark_eV": -0.4}, "Rh 4d": {"electrons_per_atom": 8.3, "centre_eV": -2.92, "lower_mark_eV": -3.6, "upper_mark_eV": -1.8}, "Ga 4s": {"electrons_per_atom": 1.2, "centre_eV": -6.9, "lower_mark_eV": -8.6, "upper_mark_eV": -3.6}, "Ga 4p": {"electrons_per_atom": 2.4, "centre_eV": -2.76, "lower_mark_eV": -6.0, "upper_mark_eV": -1.0}}, "states_at_the_fermi_level_per_eV_per_atom": 0.39, "mean_states_per_eV_per_atom_in_ranges_from_the_fermi_level": {"−1.5 to 0 eV": 0.43, "−0.3 to 0 eV": 0.37, "0 to 0.3 eV": 0.55, "0 to 1.5 eV": 1.12}, "shares_at_the_fermi_level_percent": {"Sc 3d": 61, "Ga 4p": 18, "Rh 4d": 12, "Ga 4s": 4, "the rest": 5}, "states_at_the_fermi_level_per_eV_per_atom_of_its_element": {"Sc 3d": 0.47, "Rh 4d": 0.55, "Ga 4s": 0.039, "Ga 4p": 0.17}}, "ground_state": {"method": "r²SCAN", "program": "our DFT code", "energy_above_hull_meV_per_atom": 41, "magnetic_order": "none"}, "notes_on_the_results": {"notes": ["Within 1.5 eV of the Fermi level the density of states, per eV and atom and averaged over about 0.1 eV, is highest (1.42) at +0.80 eV. Within 1.5 eV of the Fermi level it is lowest (0.34) at −0.45 eV."]}, "run_times": {"this_property": ["Our DFT code, r²SCAN single point with density of states (12 atoms, 384 k-points, 2,250-point k-mesh for the density of states): 54 s on 16 vCPUs (AMD EPYC)."]}}